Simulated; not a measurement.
{"material": "amorphous Ge₃₅Sb₃₄Te₃₁", "family": "selector and phase-change alloys", "design": {"base": "Sb", "second": "Te", "second_percent": 31, "third": "Ge", "third_percent": 35, "fourth": null, "fourth_percent": 0}, "nominal_atomic_percent": {"Ge": 35.0, "Sb": 34.0, "Te": 31.0}, "method": "One cell of this glass, which learned potentials quenched from the melt and DFT then relaxed. One cell's values scatter about the glass's. The melts were cooled under a load, which was chosen to bring six trial glasses near their measured densities. So fast a quench leaves more disorder than a real glass has, and the composition may really crystallise or unmix. VASP then calculated the cells in r²SCAN+rVV10 at one k-point, without spin. A cell counts as relaxed if no force is over 0.15 eV/Å. A learned potential proposes how the ions follow a strain or a field, and directions in which it slides are pinned. That can leave one cell's modulus a fifth too high. The moduli are Voigt's averages, an upper bound. Neighbours are counted within 0.4 Å of the sum of their covalent radii but not across four-membered rings, and their means are over the atoms. The mean bond length averages each kind of bond's median. The formation energy is from the elements' crystals and molecules, whose runs had their own cutoff and k-meshes, with no correction. The electrons' responses are plain r²SCAN's. The spectrum is of independent electrons on a finer mesh, with the empty bands raised by HSE06's shift. Tauc's line is fitted where α is 100,000 to 400,000 per cm. The index is at 1550 nm, from that spectrum alone. The index leaves out the defects' absorption, below the Tauc gap or under 0.25 eV in r²SCAN. A nearly gapless cell's index can be a fifth from the others'.", "check_against_measurements": {"summary": "Against measurements on chalcogenide films and glasses, this method's mean error, and its root-mean-square error in a change, were: density 3% low and 4% (32 cases, and 1 with no value); Young's modulus 14% low and 20% (32 cases); index 7% high and 11% (18 cases); dielectric constant κ 4% high and 24% (8 cases, and 2 with no value); Tauc gap 22% low and 29% (27 cases). Over amorphous materials of all sorts, they were 1% high and 2% for 50 bond lengths, and 1% high and 13% for 53 coordination numbers. Between like materials the Tauc gap did no better than predicting no change. There were too few cases to judge dielectric constant κ. No formation energy or thermal conductivity was compared.", "properties": {"density": {"bar": "met", "least_change_taken_as_resolved": "10%"}, "Young's modulus": {"bar": "missed, with an error in a change of 20%, against a bar of 13% and 44% for predicting no change", "least_change_taken_as_resolved": "22%"}, "refractive index": {"bar": "missed, with an error in a change of 11%, against a bar of 3.5% and 22% for predicting no change", "least_change_taken_as_resolved": "13%"}, "mean bond length": {"bar": "missed, with an error in a change of 2.7% among films, against a bar of 2% and 22% for predicting no change", "least_change_taken_as_resolved": "4%"}, "mean coordination number": {"bar": "missed, with an error in a change of 13% (15% among films), against a bar of 10% and 69% for predicting no change", "least_change_taken_as_resolved": "17%"}}, "failed": {"Tauc gap, between like materials": "an error in a change of 29%, against a bar of 9% and 24% for predicting no change"}}, "atoms_in_the_cell": {"Ge": 35, "Sb": 34, "Te": 31}, "density_g_per_cm3": 5.77, "youngs_modulus_gpa": 34.049, "mean_coordination": 3.18, "mean_bond_length_angstrom": 2.744, "formation_energy_ev_per_atom": 0.098, "bulk_modulus_gpa": 24.859, "shear_modulus_gpa": 13.387, "failures": [], "structure_from_the_learned_potential": {"cubic_cell_side_angstrom": 14.418, "positions_angstrom": {"Ge": [[6.819, 8.006, 4.938], [10.729, 8.42, 5.757], [12.627, 4.672, 13.841], [7.014, 9.563, 1.045], [6.856, 1.192, 1.248], [9.169, 9.308, 2.143], [13.853, 1.695, 10.412], [9.889, 0.703, 3.882], [14.175, 8.893, 6.17], [6.06, 11.758, 1.414], [9.078, 6.768, 13.951], [4.651, 12.463, 13.985], [3.787, 8.953, 3.513], [6.847, 9.453, 12.945], [4.545, 8.515, 13.731], [14.123, 2.756, 4.286], [10.471, 5.206, 12.709], [6.592, 10.48, 4.997], [11.966, 3.559, 3.359], [8.536, 14.051, 5.623], [3.157, 1.703, 3.398], [6.559, 12.663, 10.442], [9.009, 13.019, 13.6], [6.643, 9.276, 8.996], [6.541, 5.513, 7.646], [3.264, 4.595, 9.312], [14.112, 2.753, 0.289], [14.236, 1.085, 12.804], [5.664, 1.726, 3.394], [1.692, 1.264, 9.345], [12.663, 7.185, 8.844], [4.371, 7.705, 5.674], [2.995, 1.826, 7.283], [3.462, 0.89, 11.074], [5.365, 11.197, 11.981]], "Sb": [[11.53, 13.965, 13.132], [8.989, 11.438, 5.734], [8.959, 7.063, 3.586], [13.999, 0.222, 3.423], [13.879, 11.098, 12.079], [1.141, 5.245, 11.202], [7.553, 7.1, 11.806], [10.712, 8.839, 0.075], [14.174, 6.805, 13.347], [10.389, 11.455, 3.164], [1.357, 13.329, 12.283], [5.643, 1.42, 7.681], [12.625, 14.282, 8.886], [9.479, 3.326, 4.591], [4.549, 11.553, 3.584], [8.788, 3.185, 12.608], [5.895, 4.517, 13.242], [2.03, 2.787, 12.528], [2.152, 12.013, 0.341], [7.547, 0.211, 11.924], [9.405, 10.552, 12.528], [8.176, 13.336, 1.735], [5.283, 7.669, 1.711], [0.323, 11.074, 3.263], [2.085, 9.482, 13.306], [11.573, 12.269, 10.829], [10.105, 6.502, 10.367], [10.292, 2.944, 7.44], [7.526, 5.473, 1.313], [3.714, 3.35, 0.356], [3.848, 6.312, 12.452], [5.162, 0.612, 13.551], [0.393, 5.688, 6.191], [8.933, 2.902, 1.078]], "Te": [[1.867, 3.998, 3.467], [6.383, 3.812, 4.676], [12.865, 11.545, 0.237], [8.413, 4.251, 9.22], [2.026, 0.553, 1.384], [12.378, 9.408, 3.712], [11.842, 5.989, 6.111], [11.933, 14.406, 5.47], [2.277, 0.196, 5.367], [8.97, 0.462, 8.063], [4.815, 6.713, 9.438], [10.625, 1.548, 11.199], [8.315, 11.432, 8.993], [3.227, 10.299, 10.815], [3.271, 4.353, 6.652], [0.849, 13.261, 8.769], [8.143, 7.762, 7.295], [2.376, 5.855, 0.528], [1.414, 8.576, 2.456], [12.155, 9.699, 7.841], [5.924, 14.161, 5.127], [4.904, 10.082, 7.024], [5.179, 2.879, 10.276], [4.653, 13.446, 8.86], [1.27, 11.049, 5.899], [12.47, 8.225, 11.483], [0.992, 7.445, 8.367], [12.032, 1.465, 1.595], [12.136, 5.675, 1.863], [13.08, 4.163, 10.228], [13.941, 3.015, 6.859]]}}, "structure_relaxed_by_dft": {"cubic_cell_side_angstrom": 14.52, "positions_angstrom": {"Ge": [[6.681, 8.048, 4.931], [10.599, 8.206, 5.823], [12.75, 4.683, 13.866], [7.039, 9.602, 1.084], [7.017, 1.206, 1.312], [9.2, 9.279, 2.151], [14.13, 1.679, 10.455], [10.136, 0.626, 3.988], [14.087, 8.762, 6.254], [6.174, 11.863, 1.429], [9.212, 6.835, 14.088], [4.758, 12.674, 14.116], [3.784, 9.221, 3.443], [6.959, 9.6, 13.076], [4.602, 8.654, 13.892], [14.189, 2.772, 4.323], [10.581, 5.291, 12.781], [6.625, 10.56, 4.985], [12.03, 3.505, 3.313], [8.638, 14.066, 5.668], [3.13, 1.664, 3.483], [6.715, 12.72, 10.584], [9.178, 13.078, 13.768], [6.479, 9.342, 9.043], [6.543, 5.495, 7.703], [3.3, 4.506, 9.508], [14.262, 2.632, 0.058], [14.243, 0.841, 12.805], [5.652, 1.804, 3.375], [1.842, 1.354, 9.415], [12.597, 7.032, 8.854], [4.182, 7.967, 5.669], [3.082, 1.824, 7.292], [3.485, 1.018, 11.29], [5.426, 11.335, 12.136]], "Sb": [[11.768, 13.985, 13.167], [9.042, 11.433, 5.797], [8.855, 7.008, 3.599], [14.151, 0.176, 3.518], [14.113, 11.147, 11.808], [1.088, 5.407, 11.276], [7.623, 7.221, 11.987], [10.879, 8.873, 0.154], [14.212, 6.905, 13.452], [10.414, 11.414, 3.231], [1.514, 13.415, 12.25], [5.793, 1.523, 7.76], [12.857, 14.435, 8.843], [9.603, 3.265, 4.594], [4.637, 11.78, 3.556], [8.89, 3.253, 12.727], [5.841, 4.702, 13.076], [1.948, 2.964, 12.692], [2.211, 12.241, 0.304], [7.794, 0.166, 12.007], [9.582, 10.622, 12.762], [8.317, 13.426, 1.798], [5.236, 7.74, 1.772], [0.082, 11.102, 3.417], [2.107, 9.625, 13.567], [11.736, 12.444, 10.739], [10.185, 6.696, 10.493], [10.347, 2.911, 7.525], [7.561, 5.558, 1.298], [3.811, 3.382, 0.246], [3.758, 6.565, 12.504], [5.415, 0.692, 13.67], [0.671, 5.573, 6.333], [9.033, 3.023, 1.166]], "Te": [[1.89, 4.032, 3.579], [6.106, 4.141, 4.211], [13.166, 11.598, 14.432], [8.515, 4.345, 9.26], [1.814, 0.768, 1.429], [12.35, 9.316, 3.807], [11.931, 5.926, 6.203], [12.053, 14.147, 5.55], [2.237, 0.1, 5.439], [8.983, 0.416, 8.138], [4.792, 6.717, 9.443], [10.772, 1.695, 11.379], [8.336, 11.341, 9.115], [3.293, 10.348, 10.997], [3.365, 4.389, 6.788], [0.985, 13.44, 8.713], [7.991, 7.818, 7.317], [2.385, 5.909, 0.481], [1.42, 8.829, 2.328], [11.945, 9.524, 7.862], [5.99, 14.407, 5.292], [4.891, 10.295, 7.022], [5.378, 2.979, 10.518], [4.799, 13.708, 9.086], [1.12, 10.943, 5.989], [12.532, 8.344, 11.537], [0.847, 7.445, 8.536], [12.125, 1.373, 1.612], [12.159, 5.635, 1.829], [13.157, 4.111, 10.422], [14.032, 2.994, 6.926]]}}, "run_times": ["melt and quench on a learned NEP in LAMMPS, and an anneal on PET-MAD-S 1.6, 6 runs (100 atoms): 1,434 to 1,526 s each on 4 vCPUs (AMD EPYC).", "r²SCAN+rVV10 relaxation in VASP, 6 runs (100 atoms): 284 to 970 s each on 16 vCPUs (AMD EPYC, Intel Xeon).", "r²SCAN response to a field in VASP, with no result, 3 runs: 97 to 147 s each on 16 vCPUs (AMD EPYC).", "r²SCAN+rVV10 elastic constants in VASP, 6 runs (100 atoms): 573 to 1,392 s each on 16 vCPUs (AMD EPYC, Intel Xeon).", "HSE06 levels in VASP, 4 runs (100 atoms): 154 to 247 s each on 16 vCPUs (AMD EPYC, Intel Xeon).", "r²SCAN optical spectrum in VASP, 4 runs (100 atoms): 377 to 943 s each on 16 vCPUs (AMD EPYC).", "r²SCAN response to a field in VASP (100 atoms): 2,723 s on 16 vCPUs (Intel Xeon).", "r²SCAN+rVV10 force constants in VASP (100 atoms): 447 s on 16 vCPUs (Intel Xeon)."]}